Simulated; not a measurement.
{"step": "cyclo[CH(SiH3)CHCHCHCH]* → (Cp)* + SiH3*", "abbreviations": {"Cp": "cyclopentadienyl, C5H5"}, "face": "NiSi₂(111)", "about": "Part of a network of reactions for the thermal atomic layer deposition of NiSi2 on itself. The slab was cut from the crystal at rev-vdW-DF2's lattice (a = 5.437 Å), and is 10.9 Å thick, with its lowest 50% of atoms held and Si outermost. In rev-vdW-DF2 it had the lowest surface energy of 18 endings of 9 low-index faces that aren't polar, each in its smallest cell, at chemical potentials midway between those of the film's equilibria with its two neighbouring solids. In rev-vdW-DF2's tests of this slab with Cl, CO and an adatom, a finer k-mesh than the energies' moved an energy of adsorption by up to 0.02 eV (2.5%), a wider cell (where the site was the same) by 0.009 eV (1.1%), and more held layers by 0.01 eV (1.2%), where the percentages are of those energies' mean size.", "method": "Plane-wave PAW DFT in our DFT code. rev-vdW-DF2 made the structures and vibrations, from starts that learned potentials proposed, and r²SCAN+rVV10, optB88-vdW and RPBE are single points on those structures. optB88-vdW is close kin to rev-vdW-DF2, so their agreement shows little, and RPBE has no dispersion, so it binds large fragments too weakly. A star marks what is adsorbed. Each fragment is alone in its cell on a clean face, where a film that grows is crowded and rough. Energies are electronic, with no zero-point energy unless they say so. The slab is Ni36Si72, with its lowest 54 atoms held, in a cell of 1.15 nm² by 30 Å, with a dipole correction. Its k-mesh is 2×2 shifted for structures and 3×3 shifted for energies, which are extrapolated from a Gaussian smearing of 0.2 eV. Each energy had a search for lower electronic states. rev-vdW-DF2's also tested for a magnet, and the other methods have spin only where it found one. Wavenumbers are with the slab held still, so by the reduced mass the stretch of a bond to one of its atoms is too low, by up to about half where that atom is much the lighter. Reactants and products are each at their lowest found, and apart, from runs that aren't among those timed here. For a metal complex that any cycle doses, a whole silane, H2, O2, O3 and N2O, that is only among the forms in which it lands from the gas. Free molecules and solids were relaxed in rev-vdW-DF2 too, in cells and meshes of their own, and each method has one cutoff for them and the slab. Atoms count as bonded within 1.22 times the sum of their covalent radii plus 0.1 Å, and hollows of different stacking aren't told apart.", "search": "The learned potential PET-MAD began 18 scans and 40 guesses with the bonds half made, and refined the lowest, which it also tried at 24 other places. Another learned potential climbed from 32 copies of the lowest tops. DFT tried 4 of the lowest paths, and a lower one may exist. Moves between sites and conformers are taken to be faster than the step. One calculator jumped between all these structures, which is the likely cause of any warning on its trajectory's energy.", "known_errors": ["Against 15 barriers of small molecules on Ru, Rh, Ir and NiAl, derived from measurements (three are those of functionals that match molecular beams, one of them RPBE), the mean absolute error was 0.41 eV (46% of the mean size) in rev-vdW-DF2, 0.50 (55%) in r²SCAN+rVV10, 0.35 (39%) in optB88-vdW and 0.16 (18%) in RPBE. On average rev-vdW-DF2 put the 7 from the gas 0.56 eV (77%) too low, the 5 splittings on the surface 0.29 eV (31%) too low and the 3 recombinations 0.28 eV (22%) too high. In rev-vdW-DF2, 29 differences between them of over 0.2 eV (0.87 on average) were 58% off, and 86% had the right sign. So rev-vdW-DF2 missed our pass mark (0.2 eV and 25%, with differences under 50% off and 85% right in sign). RPBE met it. Trends between faces are barely tested. No measured case had a halogen, a precursor or a large ligand, or was on Mo or a silicide.", "A random 162 steps were searched again on PET-MAD alone, about three times as hard and from another seed. In rev-vdW-DF2 its top was over 0.1 eV lower (about 14% of a typical barrier) in 24, and that much higher in 11. Only 10 of the lower ones were converged saddles that lead to the products, and those were at most 0.5 eV lower.", "As a test of the program alone, VASP made r²SCAN+rVV10 single points on the same structures for 1099 steps of smaller fragments without spin. Its barriers differed from our DFT code's by a mean 0.004 eV (0.6% of their mean size), and by at most 0.03."], "outcome": "The top is a saddle that was converged on DFT's forces, with a negative curvature along its mode. DFT relaxations from its two sides gave the structures before and after it. Those could stop at 0.05 eV/Å, so either may be a shelf and no true minimum.", "top_above_the_reactants_eV": {"rev-vdW-DF2": 1.37, "r²SCAN+rVV10": 1.44, "optB88-vdW": 1.39, "RPBE": 1.31, "range": "0.13 eV, 9% of their mean size (0.07 eV without RPBE)"}, "top_above_the_free_molecule_eV": {"rev-vdW-DF2": 0.04, "r²SCAN+rVV10": -0.05, "optB88-vdW": 0.02, "RPBE": 1.1, "range": "1.15 eV, 380% of their mean size (0.09 eV without RPBE)", "signs": "differ"}, "reaction_energy_eV": {"rev-vdW-DF2": -0.13, "r²SCAN+rVV10": -0.18, "optB88-vdW": -0.16, "RPBE": -0.23, "range": "0.10 eV, 57% of their mean size (0.05 eV without RPBE)", "signs": "agree"}, "rates": {"about": "By transition-state theory, at kT/h over the highest in free energy of the top and the two sides, with no tunnelling, diffusion or count of equivalent paths. Where two fragments meet, a constant is per site, and is to be multiplied by both coverages. The adsorbate's atoms vibrate harmonically on a rigid slab, with imaginary modes and those under 50 cm⁻¹ raised to that, which understates the entropy of what is loosely bound.", "°C": [200, 300, 400], "forward": {"rev-vdW-DF2_zero_point_change_to_the_top_eV": -0.05, "rev-vdW-DF2_prefactor_over_the_top_at_300_°C_per_s": "1.8e+13", "log10_rate_constant_per_s": {"rev-vdW-DF2": [-0.8, 1.7, 3.5], "r²SCAN+rVV10": [-1.5, 1.1, 3.0], "optB88-vdW": [-1.1, 1.5, 3.3], "RPBE": [-0.2, 2.2, 3.9], "range": [1.3, 1.1, 0.9], "range_without_RPBE": [0.7, 0.6, 0.5]}}, "backward": {"rev-vdW-DF2_zero_point_change_to_the_top_eV": -0.01, "rev-vdW-DF2_prefactor_over_the_top_at_300_°C_per_s": "3.5e+11", "log10_rate_constant_per_s": {"rev-vdW-DF2": [-4.3, -1.5, 0.4], "r²SCAN+rVV10": [-5.5, -2.5, -0.5], "optB88-vdW": [-4.9, -2.0, 0.0], "RPBE": [-4.8, -2.0, 0.0], "range": [1.2, 1.0, 0.9], "range_without_RPBE": [1.2, 1.0, 0.9]}}, "from_the_gas": {"about": "Of an ideal gas that is trapped at every collision, and then either leaves or takes this step, on 15 sites a nm².", "collisions_per_site_and_s_at_10_Pa": [8200.0, 7500.0, 6900.0], "log10_chance_per_collision": {"rev-vdW-DF2": [-5.7, -5.5, -5.3], "r²SCAN+rVV10": [-4.7, -4.7, -4.7], "optB88-vdW": [-5.4, -5.3, -5.1], "RPBE": [-17.0, -14.8, -13.3], "range": [12.3, 10.1, 8.6], "range_without_RPBE": [1.0, 0.8, 0.6]}}}, "in_rev-vdW-DF2": {"apart": {"cyclo[CH(SiH3)CHCHCHCH]*": "C to 1 Si (×2)", "(Cp)*": "C to 1 Si", "SiH3*": "Si to 1 Si"}, "along_the_path": {"before": {"eV_against_the_top_on_the_structures_mesh": -1.34, "parting_Si1–C5_Å": 1.9, "bonded": "C to 1 Si (×2)"}, "top": {"eV_against_the_top_on_the_structures_mesh": 0.0, "parting_Si1–C5_Å": 2.2, "bonded": "Si to 1 Si; C to 1 Si"}, "after": {"eV_against_the_top_on_the_structures_mesh": -1.29, "parting_Si1–C5_Å": 3.96, "bonded": "Si to 1 Si; C to 1 Si"}}, "at_the_top": {"bonds_to_the_slab_Å": {"Si1–Si(s)": [2.67], "C7–Si(s)": [1.99]}, "own_bonds_Å": {"Si1–H2": 1.52, "Si1–H3": 1.51, "Si1–H4": 1.5, "Si1–C5": 2.2, "C5–C7": 1.52, "C7–C9": 1.46, "C9–C11": 1.38, "C5–C13": 1.42, "C11–C13": 1.41}, "bader_charge_e": -0.39, "bader_charges_e": {"Si1": 2.2, "C5": -0.31, "C7": -0.53, "C9": -0.03, "C11": -0.01, "C13": -0.02}, "work_function_eV": {"clean": 4.74, "with_it": 4.31}, "largest_move_of_a_slab_atom_Å": 0.12, "wavenumbers_cm-1": "244i 51 79 86 130 149 183 195 224 305 492 538 594 660 746 793 806 825 834 861 880 900 926 988 1006 1012 1059 1079 1091 1191 1262 1332 1402 1462 1921 2044 2128 2860 2956 3107 3117 3130", "structure_Å": "Si1 0.00 0.00 2.61; H2 -0.70 -1.25 2.09; H3 -1.01 0.41 3.66; H4 1.27 -0.41 3.29; C5 0.29 2.15 2.25; H6 1.07 2.03 1.48; C7 -1.09 2.68 1.89; H8 -1.88 1.92 1.74; C9 -1.43 3.58 2.99; H10 -2.41 4.04 3.11; C11 -0.37 3.67 3.88; H12 -0.35 4.27 4.78; C13 0.69 2.86 3.40; H14 1.69 2.82 3.83; Si(s) 0.82 -0.09 0.07; Si(s) -1.07 3.26 0.00"}}, "notes": ["cyclo[CH(SiH3)CHCHCHCH]* is taken as it lands from the gas, with no full bond from its Si to the slab. A form with one may be much lower, and may be the one in which it lands on another face."], "run_times": ["a search for a fragment's poses with the learned potential PET-MAD (122 atoms): 1,832 s on 16 vCPUs (AMD EPYC).", "a search for a step's saddles with the learned potential PET-MAD (122 atoms): 2,658 s on 16 vCPUs (AMD EPYC).", "rev-vdW-DF2 search for a saddle and its ends in our DFT code, with the learned potential PET-MAD choosing the steps, 2 runs (122 atoms): 744 to 1,321 s each on 16 vCPUs (AMD EPYC).", "rev-vdW-DF2 relaxation of a slab in our DFT code (108 atoms): 33 s on 16 vCPUs (AMD EPYC).", "rev-vdW-DF2 single point on a slab in our DFT code, with a search for lower electronic states, 3 runs (108 to 122 atoms): 26 to 538 s each on 16 vCPUs (AMD EPYC).", "r²SCAN+rVV10 single point on a slab in our DFT code, with a search for lower electronic states, 2 runs (108 to 122 atoms): 154 to 181 s each on 16 vCPUs (AMD EPYC).", "optB88-vdW single point on a slab in our DFT code, with a search for lower electronic states, 2 runs (108 to 122 atoms): 47 to 61 s each on 16 vCPUs (AMD EPYC).", "RPBE single point on a slab in our DFT code, with a search for lower electronic states, 2 runs (108 to 122 atoms): 34 to 55 s each on 16 vCPUs (AMD EPYC).", "searches for saddles and their ends with a learned potential, and not DFT (122 atoms): 23 s on one shared H100.", "rev-vdW-DF2 force constants of an adsorbate by finite differences in our DFT code, 3 runs (122 atoms): 538 to 599 s each on 16 vCPUs (AMD EPYC)."]}